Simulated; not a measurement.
{"title": "Dissociative adsorption, on bare Ni(111): ZnEt₂ dissociates at its bond to Et", "sort": "dissociative adsorption", "process": "Steps of this sort occur in chemical vapour and atomic layer deposition. These molecules and this surface are one of many combinations that were calculated for comparison, and need not be a working process.", "equation": "ZnEt₂ → ZnEt* + Et*", "notation": "A star marks what is bound to the surface. Et is ethyl.", "surface": "bare Ni(111)", "molecules": ["ZnEt₂, diethylzinc (DEZ)"], "series": [{"series": "on several surfaces: ZnEt₂ dissociates at its bond to Et", "what_changes": "the surface", "here": "bare Ni(111)"}], "method": {"slab": "The slab was cut from the bulk crystal, with 4 atomic layers. The lowest 2 are held at the bulk's places. The cell has r²SCAN+rVV10's own lattice constants. For this record DFT relaxed all but the 32 held atoms of the slab's 64 (Ni₆₄), in a periodic cell of 9.80 by 9.80 Å at 120° (0.83 nm²) that is 25 Å high.", "dft": "Plane-wave PAW DFT in our DFT code, with a cutoff of 510 eV (around which the plane waves fade out), a 3×3 mesh of k-points shifted from Γ by 0.5 and 0.5 of a step, Gaussian smearing of 0.2 eV and a dipole correction. Each gas is one molecule in a box, at the same cutoff. Structures were converged on r²SCAN+rVV10's own forces, to 0.03 eV/Å unless a doubt says otherwise, by our optimiser, in which a learned potential only chooses the next point. Each energy is then a single point with a search for lower electronic states, magnetic ones included. That search keeps the metal's magnetic order.", "search": "Paths were searched with the potential PET-MAD (PET-MAD-S 1.6, learned from r²SCAN without spin), with D3(BJ) added. From 4 choices of reacting atoms it relaxed 160 poses with the bonds half made, tried to climb from 32 of them to saddles, and drove the bonds from 52 other starts, and found 10 paths, repeats included. The choices were of these sorts: over one Ni atom; with the molecule's Zn brought to a Ni atom bonded to nine Ni, and its C to a Ni atom bonded to nine Ni. A second learned potential made 120 further searches for saddles and relaxed 200 poses of the adsorbed gas. One of the lowest paths was then tried in DFT. A lower path, or another reaction altogether, may exist. Any barrier between the gas and the path's start wasn't searched for in DFT.", "zero_point_terms": "They are harmonic, from the vibrations of 16 atoms at and around the reacting bonds, with all the others held. Each is for r²SCAN+rVV10's own states, and needn't suit a method whose value is between others."}, "known_errors": ["This sort of step missed our check against measurements. Against 10 barriers from the gas to the dissociation of H₂, CH₄ and NH₃ on elemental metals, derived from experiments, r²SCAN+rVV10 was off by 0.34 eV on average (55% of their mean size), and too low in 9. Of 24 differences over 0.3 eV between those cases, r²SCAN+rVV10 had the right sign in 24, and was off by 0.26 eV (35%) on average. Most of the references are for a rigid face, where ours relaxes. That of H₂ on Ru is on the way in from the gas, where ours is a later saddle. No precursor was checked.", "In 97 random steps of this kind, searched with one potential, a second search with twice the tries found a path more than 0.1 eV lower, or one with no barrier, in 16, where barriers averaged 0.9 eV. Three slower ones hadn't ended, and neither search can find a mechanism that wasn't among its routes.", "On our structures, mostly of non-metals, VASP's single points repeated 133 of r²SCAN+rVV10's barriers to 0.008 eV on average (1% of their mean size), and 159 reaction energies to 0.012 eV (1%). A finer k-mesh moved such values by under 0.01 eV on average (under 1%), and by 0.17 eV at most.", "Energies are electronic ones, extrapolated to no smearing, with no zero-point, thermal or entropy terms and no spin–orbit coupling. They hold for this slab and coverage, and the slab's size wasn't varied for this case."], "reacting_bonds": {"site_and_mechanism": "over one Ni atom (as the search began, since a pair that it drew together doesn't meet on the path)", "bonds_to_break": ["Zn65–C74"], "pairs_that_the_search_drew_together": ["Zn65–Ni51", "C74–Ni51"]}, "outcome": "No barrier was found along this path. DFT followed it downhill to the reacted state. It starts 0.63 eV below the reactants apart, with the gas's nearest atom 3.1 Å from one of the surface's.", "values": [{"quantity": "barrier from the path's start to its end", "definition": "No saddle was found, in r²SCAN+rVV10. The other methods didn't test that.", "eV": {"r²SCAN+rVV10": 0.0}}, {"quantity": "reaction energy", "definition": "The energy of the path's end less that of the reactants apart. It's negative where the step releases energy. The product is the minimum in which this path ends, and may not be the lowest.", "eV": {"r²SCAN+rVV10": -2.22, "rev-vdW-DF2": -1.95, "RPBE": -0.51}, "zero_point_term_to_add_eV": {"r²SCAN+rVV10": -0.06}}, {"quantity": "reaction energy to the lowest product found", "definition": "The same equation's energy, to the lowest product of a separate search over sites and conformers, which a learned potential proposed and DFT relaxed. No path to that product was calculated. This case's series take this value. Its route or site, before it relaxed: with the molecule's Zn brought to a Ni atom bonded to nine Ni, and its C to a Ni atom bonded to nine Ni. In it Zn65 is bonded to C67, Ni55, Ni51 and Ni50; C74 is bonded to H79, H78, C73, Ni49, Ni52 and Ni53.", "eV": {"r²SCAN+rVV10": -2.33, "rev-vdW-DF2": -2.02, "RPBE": -0.63}}], "states": {"about": "All of these are r²SCAN+rVV10's, unless a key names another method. An atom's number is its place in the cell, and a bonded neighbour is any atom within about 1.3 times the sum of the covalent radii, which at a saddle can be a mere contact. Energies count from the surface before the step, with any arriving gas far away. Atoms' moments are Hirshfeld's. Where a molecule has no bound empty level, its LUMO is a state of its box. A d band's centre is taken from 10 eV below the Fermi level to 5 eV above. The dipole is the whole cell's, and is positive where its positive end is on top.", "in_order": [{"state": "the surface before the step", "is": "a minimum", "bonded_neighbours_Å": {"Ni51": "9 Ni at 2.44 to 2.45"}, "bader_charges_e": {"Ni51": -0.03}, "moments_muB": {"cell": 50.64, "Ni51": 0.81}, "work_function_eV": 4.99, "d_band_centres_from_the_fermi_level_eV": {"Ni51": -1.93}, "cell's_moment_by_method_muB": {"r²SCAN+rVV10": 50.6, "rev-vdW-DF2": 41.1, "RPBE": 41.9}, "dipole_e_Å": 0.0}, {"state": "the arriving gas", "is": "a molecule of ZnC₄H₁₀", "lengths_Å": {"Zn65–C74": 1.93}, "bonded_neighbours_Å": {"Zn65": "C67 1.93, C74 1.93", "C74": "H79 1.10, H78 1.10, C73 1.53, Zn65 1.93"}, "bader_charges_e": {"Zn65": 0.78, "C74": -0.31}, "homo_lumo_gap_eV": {"r²SCAN+rVV10": 5.15}}, {"state": "the path's start", "is": "no minimum, but the point from which DFT's free relaxation began, as the potential's search placed it", "energy_eV": -0.63, "lengths_Å": {"Zn65–C74": 1.94, "Zn65–Ni51": 3.67, "C74–Ni51": 3.67}}, {"state": "the path's end", "is": "a minimum", "energy_eV": -2.22, "lengths_Å": {"Zn65–C74": 3.91, "Zn65–Ni51": 3.48, "C74–Ni51": 2.09}, "bonded_neighbours_Å": {"Ni51": "C74 2.09, 9 Ni at 2.45 to 2.49", "Zn65": "C67 1.96, Ni58 2.41, Ni62 2.45, Ni63 2.47", "C74": "H79 1.12, H78 1.12, C73 1.53, Ni56 2.08, Ni51 2.09, Ni52 2.21"}, "bader_charges_e": {"Ni51": 0.1, "Zn65": 0.52, "C74": -0.36, "sum over the atoms from the gas": -0.12}, "moments_muB": {"cell": 49.04, "Ni51": 0.61, "Zn65": -0.05, "C74": 0.02}, "work_function_eV": 4.33, "dipole_e_Å": 0.3, "other_bonds_since_the_reactants": "Ni52–C74, Ni56–C74, Ni58–Zn65, Ni62–Zn65 and Ni63–Zn65 formed"}]}, "structures": {"about": "Positions in Å of the reacting groups and the atoms that hold them, with the vacuum along +z. The slab is periodic in its plane, so two bonded atoms may be printed a cell apart. The minima and saddles are r²SCAN+rVV10's.", "the path's start": "Ni51 2.46 1.40 12.00; Ni52 1.23 3.53 11.99; Ni56 3.68 3.53 11.99; Ni58 -1.22 -0.72 11.99; Ni62 1.23 -0.72 11.99; Ni63 0.01 1.41 11.99; Zn65 1.68 0.89 15.55; C66 0.37 -1.72 15.95; C67 0.12 -0.21 15.92; H68 -0.53 -2.28 16.21; H69 0.71 -2.09 14.97; H70 1.14 -1.99 16.67; H71 -0.27 0.12 16.89; H72 -0.67 0.03 15.19; C73 3.72 2.42 16.94; C74 3.26 2.02 15.53; H75 3.96 1.54 17.55; H76 4.61 3.06 16.92; H77 2.94 2.97 17.48; H78 3.05 2.92 14.93; H79 4.07 1.49 15.00", "the path's end": "Ni51 2.46 1.40 12.05; Ni52 1.22 3.54 12.10; Ni56 3.70 3.54 12.04; Ni58 -1.23 -0.72 11.95; Ni62 1.23 -0.72 11.96; Ni63 -0.03 1.38 11.96; Zn65 -0.06 -0.08 13.95; C66 -0.93 -1.62 16.19; C67 -0.19 -0.32 15.89; H68 -1.03 -1.80 17.27; H69 -1.94 -1.61 15.77; H70 -0.42 -2.49 15.76; H71 0.82 -0.34 16.31; H72 -0.71 0.54 16.31; C73 1.49 3.42 14.44; C74 2.61 2.77 13.63; H75 0.99 2.70 15.09; H76 1.86 4.26 15.02; H77 0.64 3.86 13.84; H78 3.59 3.23 13.91; H79 2.74 1.70 13.95"}, "run_times": ["search for the step's paths with the learned potential PET-MAD and D3(BJ) (79 atoms): 4,254 s on 16 vCPUs (Intel Xeon).", "first guesses at the step's saddles with the learned potential PET-MAD and D3(BJ) (79 atoms): 329 s on 16 vCPUs (AMD EPYC).", "searches for saddles and their ends with a learned potential, and not DFT, 2 runs (79 atoms): 35 to 152 s each on one shared H100.", "relaxations with a learned potential, and not DFT, 2 runs (79 atoms): 44 to 46 s each on one shared H100.", "checks of the proposed structures with the learned potential PET-MAD and D3(BJ), 2 runs (79 atoms): 21 to 77 s each on 8 vCPUs (AMD EPYC, Intel Xeon).", "r²SCAN+rVV10 relaxation in our DFT code, with the learned potential PET-MAD choosing the steps, 6 runs (64 to 79 atoms): 470 to 2,779 s each on 16 vCPUs (AMD EPYC, Intel Xeon).", "r²SCAN+rVV10 single point in our DFT code, with a search for lower electronic states, 8 runs (64 to 79 atoms): 416 to 716 s each on 16 vCPUs (AMD EPYC, AMD EPYC 9755, Intel Xeon).", "r²SCAN+rVV10 relaxation of a molecule in our DFT code, with the learned potential PET-MAD choosing the steps (15 atoms): 26 s on 8 vCPUs (AMD EPYC).", "r²SCAN+rVV10 single point of a molecule in our DFT code, with a search for lower electronic states (15 atoms): 30 s on 8 vCPUs (AMD EPYC).", "r²SCAN+rVV10 search for saddles and their ends in our DFT code, with the learned potential PET-MAD choosing the steps (79 atoms): 2,128 s on 16 vCPUs (AMD EPYC).", "search for the lowest product with the learned potential PET-MAD and D3(BJ) (79 atoms): 248 s on 16 vCPUs (Intel Xeon).", "rev-vdW-DF2 single point in our DFT code, with a search for lower electronic states, 3 runs (64 to 79 atoms): 170 to 284 s each on 16 vCPUs (AMD EPYC, Intel Xeon).", "RPBE single point in our DFT code, with a search for lower electronic states, 3 runs (64 to 79 atoms): 160 to 479 s each on 16 vCPUs (Intel Xeon).", "rev-vdW-DF2 single point of a molecule in our DFT code, with a search for lower electronic states (15 atoms): 25 s on 8 vCPUs (Intel Xeon).", "RPBE single point of a molecule in our DFT code, with a search for lower electronic states (15 atoms): 13 s on 8 vCPUs (Intel Xeon).", "r²SCAN+rVV10 force constants by finite differences in our DFT code, 2 runs (64 to 79 atoms): 507 to 6,120 s each on 16 vCPUs (AMD EPYC, Intel Xeon).", "r²SCAN+rVV10 force constants by finite differences in our DFT code (15 atoms): 472 s on 8 vCPUs (Intel Xeon)."]}